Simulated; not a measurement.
{"formula": "Pt2ZnGa3", "space_group": "Pmc2_1", "property": "electric field gradients and quadrupole couplings", "method": {"name": "r²SCAN", "program": "dft", "known_error": "These runs use's own PAW data, which differ from the ground state's."}, "notes": ["The gradients are for atoms at rest. Vzz is the tensor's principal value of largest size. A coupling is the size of eQVzz/h, for the isotope's tabulated quadrupole moment Q (Stone, IAEA, INDC(NDS)-0833, 2021). A site's number counts its element's sites in the structure's order.", "Spin–orbit coupling is left out, which can move the gradients at and beside Pt. In our tests it moved some heavy elements' by next to nothing, and Bi's in Bi₂Se₃ by over half."], "caution": "Some of these results are doubtful; see the notes after them.", "values": {"sites": {"Pt1": {"Vzz_1e21_V_per_m2": 13.5, "asymmetry": 0.5, "Vzz_axis": "along c"}, "Pt2": {"Vzz_1e21_V_per_m2": 16.5, "asymmetry": 0.01, "Vzz_axis": "along c"}, "Zn": {"Vzz_1e21_V_per_m2": 4.24, "asymmetry": 0.92, "isotope": "67Zn", "quadrupole_coupling_size_MHz": 12.5, "highest_NQR_line_MHz": 3.36}, "Ga1": {"Vzz_1e21_V_per_m2": 7.24, "asymmetry": 0.62, "isotope": "69Ga", "quadrupole_coupling_size_MHz": 29.9, "highest_NQR_line_MHz": 15.9}, "Ga2": {"Vzz_1e21_V_per_m2": -4.38, "asymmetry": 0.17, "isotope": "69Ga", "quadrupole_coupling_size_MHz": 18.1, "highest_NQR_line_MHz": 9.09}, "Ga3": {"Vzz_1e21_V_per_m2": 5.38, "asymmetry": 0.77, "isotope": "69Ga", "quadrupole_coupling_size_MHz": 22.2, "highest_NQR_line_MHz": 12.2}}}, "structure": {"cell": {"a": 3.92, "b": 8.286, "c": 5.712}, "sites": [["Pt", "2a", 0, 0.0854, 0], ["Pt", "2b", 0.5, 0.4024, 0.486], ["Zn", "2a", 0, 0.4192, 0.7994], ["Ga", "2a", 0, 0.219, 0.3954], ["Ga", "2b", 0.5, 0.0968, 0.68], ["Ga", "2b", 0.5, 0.2928, 0.0645]], "relaxed_in": "r²SCAN", "starting_structure": "a calculated one from the Alexandria database"}, "ground_state": {"method": "r²SCAN", "program": "dft", "energy_above_hull_meV_per_atom": 48, "magnetic_order": "none"}, "notes_on_the_results": {"notes": ["By Löwdin's projections in the DFT code, Pt1's d orbitals hold 8.98 electrons, and dxy + dx²−y² − (dxz + dyz)/2 − dz² is −0.02, with z along the axis of Vzz; Pt2's d orbitals hold 9.10 electrons, and dxy + dx²−y² − (dxz + dyz)/2 − dz² is −0.03, with z along the axis of Vzz. These counts move charge from anions to cations, so they compare only between sites with like neighbours, and to about 0.03 electron. A positive imbalance makes Vzz more positive, but uneven p orbitals, which aren't counted, often outweigh it.", "The gradient at Pt1 and Pt2 is what is left of large parts that cancel.", "At Zn, Ga1, Ga2 and Ga3, a coarser mesh of k-points may change the gradient by up to a quarter, or by 0.04 × 10²¹ V/m² where it is small.", "We haven't compared a gradient at Pt1 and Pt2 with measurement, so the known error doesn't cover it.", "Where the asymmetry is near 1, Vzz's sign and axis say little."]}, "run_times": {"this_property": ["r²SCAN single point with electric field gradients (12 atoms, 960 k-points): 99 s on 4 vCPUs (Intel Xeon).", "r²SCAN single point with electric field gradients on a coarser k-mesh as a check (12 atoms, 490 k-points): 86 s on 4 vCPUs (Intel Xeon).", "r²SCAN single point (12 atoms, 490 k-points): 25 s on 16 vCPUs (AMD EPYC).", "Together these used 19 vCPU-minutes."]}}